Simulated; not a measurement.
{"formula": "Sm3Si6N11", "space_group": "P4bm", "property": "Raman spectrum", "method": {"name": "harmonic modes at Γ, from force constants, Born charges and Raman tensors by perturbation theory in r²SCAN, with Placzek's formula for a powder's areas at 532 nm and 300 K, off resonance", "program": "Our DFT code, with our own scripts for the modes, their symmetries and their areas", "known_error": "In our tests on 40 insulators, half of 110 measured Raman lines were met within 1.4%, and nine in ten within 7%; the line of largest area was the one that is measured strongest in 8 of 10 crystals (whose spectra we took from memory), and no efficiency was set against a measured one."}, "notes": ["Strongest means of largest area. Widths aren't calculated, and a narrow line may stand taller.", "Only a few kinds of bond are examined in naming a mode's motion, so it may also stretch others.", "Our tests of these vibrations against measurement had no crystal with a partly filled 4f shell in the core.", "Stability away from Γ wasn't calculated.", "The remaining notes are on the crystal's structure and ground state.", "Sm is calculated as trivalent, with its 4f electrons held in the core, so their moment and levels are left out. Its PAW file is pslibrary's, regenerated with an added f projector that was set by agreement with VASP.", "Sm's empty 4f level may really lie below the conduction band, and narrow the gap.", "The gap in r²SCAN is usually too narrow, unless a real 4f level lies inside it."], "values": {"lines_allowed_by_symmetry": 74, "strongest_line_cm-1": 185, "strongest_line_percent_of_area": 17, "strongest_line_efficiency_1e-9_per_cm_per_sr": 79, "total_efficiency_1e-9_per_cm_per_sr": 460, "lines": [{"frequency_cm-1": 78, "symmetry": "E", "area_percent_of_strongest": 9, "kinetic_energy_and_motion": "Sm 89%"}, {"frequency_cm-1": 86, "symmetry": "B2", "area_percent_of_strongest": 40, "kinetic_energy_and_motion": "Sm 95%"}, {"frequency_cm-1": 100, "symmetry": "B1", "area_percent_of_strongest": 3, "kinetic_energy_and_motion": "Sm 88%"}, {"frequency_cm-1": 108, "symmetry": "A1", "area_percent_of_strongest": 4, "kinetic_energy_and_motion": "Sm 93%"}, {"frequency_cm-1": 108, "symmetry": "E", "area_percent_of_strongest": 12, "kinetic_energy_and_motion": "Sm 91%"}, {"frequency_cm-1": 138, "symmetry": "A1", "area_percent_of_strongest": 32, "kinetic_energy_and_motion": "Sm 93%"}, {"frequency_cm-1": 150, "symmetry": "E", "area_percent_of_strongest": 2, "kinetic_energy_and_motion": "Sm 93%"}, {"frequency_cm-1": 158, "symmetry": "E", "area_percent_of_strongest": 2, "kinetic_energy_and_motion": "Sm 76%"}, {"frequency_cm-1": 171, "symmetry": "B2", "area_percent_of_strongest": "<1", "kinetic_energy_and_motion": "Sm 97%"}, {"frequency_cm-1": 185, "symmetry": "A1", "area_percent_of_strongest": 100, "kinetic_energy_and_motion": "Sm 45%, Si 30%, N 25%"}, {"frequency_cm-1": 191, "symmetry": "E", "area_percent_of_strongest": 16, "kinetic_energy_and_motion": "Sm 48%, N 28%, Si 24%"}, {"frequency_cm-1": 197, "symmetry": "E", "area_percent_of_strongest": 8, "kinetic_energy_and_motion": "N 44%, Si 35%, Sm 21%"}, {"frequency_cm-1": 198, "symmetry": "B1", "area_percent_of_strongest": 5, "kinetic_energy_and_motion": "N 79%"}, {"frequency_cm-1": 212, "symmetry": "A1", "area_percent_of_strongest": 61, "kinetic_energy_and_motion": "N 57%, Si 38%"}, {"frequency_cm-1": 217, "symmetry": "B2", "area_percent_of_strongest": "<1", "kinetic_energy_and_motion": "Si 52%, N 47%"}, {"frequency_cm-1": 230, "symmetry": "E", "area_percent_of_strongest": 6, "kinetic_energy_and_motion": "N 59%, Si 31%"}, {"frequency_cm-1": 230, "symmetry": "B1", "area_percent_of_strongest": 10, "kinetic_energy_and_motion": "N 57%, Si 40%"}, {"frequency_cm-1": 259, "symmetry": "B2", "area_percent_of_strongest": "<1", "kinetic_energy_and_motion": "N 85%"}, {"frequency_cm-1": 266, "symmetry": "E", "area_percent_of_strongest": 8, "kinetic_energy_and_motion": "N 71%, Si 26%"}, {"frequency_cm-1": 287, "symmetry": "A1", "area_percent_of_strongest": 29, "kinetic_energy_and_motion": "N 84%"}, {"frequency_cm-1": 295, "symmetry": "B2", "area_percent_of_strongest": "<1", "kinetic_energy_and_motion": "N 83%, Si 16%"}, {"frequency_cm-1": 297, "symmetry": "B1", "area_percent_of_strongest": 4, "kinetic_energy_and_motion": "N 66%, Si 34%"}, {"frequency_cm-1": 299, "symmetry": "E", "area_percent_of_strongest": 16, "kinetic_energy_and_motion": "N 65%, Si 34%"}, {"frequency_cm-1": 315, "symmetry": "E", "area_percent_of_strongest": "<1", "kinetic_energy_and_motion": "N 55%, Si 44%"}, {"frequency_cm-1": 357, "symmetry": "B2", "area_percent_of_strongest": "<1", "kinetic_energy_and_motion": "N 62%, Si 36%"}, {"frequency_cm-1": 369, "symmetry": "E", "area_percent_of_strongest": 10, "kinetic_energy_and_motion": "N 57%, Si 41%"}, {"frequency_cm-1": 400, "symmetry": "E", "area_percent_of_strongest": 3, "kinetic_energy_and_motion": "N 89%"}, {"frequency_cm-1": 405, "symmetry": "B2", "area_percent_of_strongest": 1, "kinetic_energy_and_motion": "N 71%, Si 28%"}, {"frequency_cm-1": 405, "symmetry": "A1", "area_percent_of_strongest": 22, "kinetic_energy_and_motion": "N 91%"}, {"frequency_cm-1": 420, "symmetry": "E", "area_percent_of_strongest": 1, "kinetic_energy_and_motion": "N 68%, Si 30%"}, {"frequency_cm-1": 421, "symmetry": "B1", "area_percent_of_strongest": 14, "kinetic_energy_and_motion": "Si 51%, N 49%"}, {"frequency_cm-1": 438, "symmetry": "B1", "area_percent_of_strongest": "<1", "kinetic_energy_and_motion": "Si 82%, N 18%"}, {"frequency_cm-1": 449, "symmetry": "E", "area_percent_of_strongest": 1, "kinetic_energy_and_motion": "N 58%, Si 41%"}, {"frequency_cm-1": 454, "symmetry": "A1", "area_percent_of_strongest": 4, "kinetic_energy_and_motion": "N 70%, Si 30%"}, {"frequency_cm-1": 475, "symmetry": "A1", "area_percent_of_strongest": 4, "kinetic_energy_and_motion": "N 59%, Si 41%"}, {"frequency_cm-1": 478, "symmetry": "E", "area_percent_of_strongest": "<1", "kinetic_energy_and_motion": "Si 51%, N 49%"}, {"frequency_cm-1": 501, "symmetry": "E", "area_percent_of_strongest": 14, "kinetic_energy_and_motion": "N 63%, Si 36%"}, {"frequency_cm-1": 501, "symmetry": "B2", "area_percent_of_strongest": 3, "kinetic_energy_and_motion": "N 89%"}, {"frequency_cm-1": 503, "symmetry": "B1", "area_percent_of_strongest": 2, "kinetic_energy_and_motion": "N 90%"}, {"frequency_cm-1": 517, "symmetry": "B2", "area_percent_of_strongest": 2, "kinetic_energy_and_motion": "N 55%, Si 44%"}, {"frequency_cm-1": 522, "symmetry": "E", "area_percent_of_strongest": 2, "kinetic_energy_and_motion": "N 53%, Si 47%"}, {"frequency_cm-1": 554, "symmetry": "A1", "area_percent_of_strongest": 6, "kinetic_energy_and_motion": "Si 50%, N 49%"}, {"frequency_cm-1": 555, "symmetry": "E", "area_percent_of_strongest": 13, "kinetic_energy_and_motion": "N 72%, Si 28%"}, {"frequency_cm-1": 559, "symmetry": "B2", "area_percent_of_strongest": 1, "kinetic_energy_and_motion": "Si 63%, N 37%"}, {"frequency_cm-1": 580, "symmetry": "A1", "area_percent_of_strongest": 4, "kinetic_energy_and_motion": "N 72%, Si 27%"}, {"frequency_cm-1": 583, "symmetry": "E", "area_percent_of_strongest": "<1", "kinetic_energy_and_motion": "Si 60%, N 40%"}, {"frequency_cm-1": 648, "symmetry": "E", "area_percent_of_strongest": 9, "kinetic_energy_and_motion": "N 52%, Si 48%"}, {"frequency_cm-1": 657, "symmetry": "B2", "area_percent_of_strongest": 23, "kinetic_energy_and_motion": "Si 76%, N 24%"}, {"frequency_cm-1": 669, "symmetry": "A1", "area_percent_of_strongest": 11, "kinetic_energy_and_motion": "N 52%, Si 48%"}, {"frequency_cm-1": 673, "symmetry": "B1", "area_percent_of_strongest": "<1", "kinetic_energy_and_motion": "Si 69%, N 31%; stretches Si–N"}, {"frequency_cm-1": 675, "symmetry": "E", "area_percent_of_strongest": 2, "kinetic_energy_and_motion": "N 54%, Si 46%"}, {"frequency_cm-1": 691, "symmetry": "A1", "area_percent_of_strongest": 6, "kinetic_energy_and_motion": "Si 79%, N 21%"}, {"frequency_cm-1": 700, "symmetry": "B1", "area_percent_of_strongest": "<1", "kinetic_energy_and_motion": "N 55%, Si 45%; stretches Si–N"}, {"frequency_cm-1": 722, "symmetry": "E", "area_percent_of_strongest": "<1", "kinetic_energy_and_motion": "Si 54%, N 46%; stretches Si–N"}, {"frequency_cm-1": 727, "symmetry": "E", "area_percent_of_strongest": "<1", "kinetic_energy_and_motion": "N 52%, Si 48%; stretches Si–N"}, {"frequency_cm-1": 730, "symmetry": "B2", "area_percent_of_strongest": 14, "kinetic_energy_and_motion": "Si 60%, N 40%; stretches Si–N"}, {"frequency_cm-1": 769, "symmetry": "B2", "area_percent_of_strongest": 1, "kinetic_energy_and_motion": "N 54%, Si 46%; stretches Si–N"}, {"frequency_cm-1": 773, "symmetry": "A1", "area_percent_of_strongest": 10, "kinetic_energy_and_motion": "N 51%, Si 49%; stretches Si–N"}, {"frequency_cm-1": 856, "symmetry": "B1", "area_percent_of_strongest": "<1", "kinetic_energy_and_motion": "N 73%, Si 27%; stretches Si–N"}, {"frequency_cm-1": 862, "symmetry": "E", "area_percent_of_strongest": "<1", "kinetic_energy_and_motion": "N 80%, Si 20%; stretches Si–N"}, {"frequency_cm-1": 866, "symmetry": "A1", "area_percent_of_strongest": "<1", "kinetic_energy_and_motion": "N 81%, Si 19%; stretches Si–N"}, {"frequency_cm-1": 872, "symmetry": "B2", "area_percent_of_strongest": 1, "kinetic_energy_and_motion": "N 81%, Si 19%; stretches Si–N"}, {"frequency_cm-1": 883, "symmetry": "E", "area_percent_of_strongest": "<1", "kinetic_energy_and_motion": "N 78%, Si 22%; stretches Si–N"}, {"frequency_cm-1": 918, "symmetry": "B1", "area_percent_of_strongest": 8, "kinetic_energy_and_motion": "N 83%, Si 17%; stretches Si–N"}, {"frequency_cm-1": 926, "symmetry": "E", "area_percent_of_strongest": "<1", "kinetic_energy_and_motion": "N 82%, Si 18%; stretches Si–N"}, {"frequency_cm-1": 937, "symmetry": "E", "area_percent_of_strongest": "<1", "kinetic_energy_and_motion": "N 87%; stretches Si–N"}, {"frequency_cm-1": 957, "symmetry": "B2", "area_percent_of_strongest": "<1", "kinetic_energy_and_motion": "N 84%, Si 15%; stretches Si–N"}, {"frequency_cm-1": 964, "symmetry": "A1", "area_percent_of_strongest": 1, "kinetic_energy_and_motion": "N 82%, Si 18%; stretches Si–N"}, {"frequency_cm-1": 981, "symmetry": "A1", "area_percent_of_strongest": 8, "kinetic_energy_and_motion": "N 82%, Si 18%; stretches Si–N"}, {"frequency_cm-1": 1016, "symmetry": "E", "area_percent_of_strongest": "<1", "kinetic_energy_and_motion": "N 86%; stretches Si–N"}, {"frequency_cm-1": 1025, "symmetry": "B1", "area_percent_of_strongest": 3, "kinetic_energy_and_motion": "N 90%; stretches Si–N"}, {"frequency_cm-1": 1036, "symmetry": "E", "area_percent_of_strongest": "<1", "kinetic_energy_and_motion": "N 82%, Si 18%; stretches Si–N"}, {"frequency_cm-1": 1067, "symmetry": "B2", "area_percent_of_strongest": "<1", "kinetic_energy_and_motion": "N 82%, Si 18%; stretches Si–N"}, {"frequency_cm-1": 1181, "symmetry": "E", "area_percent_of_strongest": "<1", "kinetic_energy_and_motion": "N 82%, Si 18%; stretches Si–N"}], "optical_modes_by_where_symmetry_allows_them": {"Raman": "12B1 + 16B2", "Raman and infrared": "16A1 + 30E", "neither Raman nor infrared": "13A2"}, "mean_electronic_permittivity": 4.99}, "structure": {"cell": {"a": 10.004, "c": 4.854}, "sites": [["Sm", "2a", 0, 0, 0], ["Sm", "4c", 0.1821, 0.6821, 0.0159], ["Si", "4c", 0.3819, 0.8819, 0.0605], ["Si", "8d", 0.0793, 0.2088, 0.5494], ["N", "2b", 0.5, 0, 0.0907], ["N", "4c", 0.3472, 0.8472, 0.7134], ["N", "8d", 0.0773, 0.2271, 0.1958], ["N", "8d", 0.0796, 0.8199, 0.6651]], "relaxed_in": "r²SCAN", "starting_structure": "a calculated one from the Materials Project"}, "ground_state": {"method": "r²SCAN", "program": "our DFT code", "energy_above_hull_meV_per_atom": 0, "magnetic_order_without_4f_moments": "none"}, "notes_on_the_results": {"notes": ["In the vibration at 185 cm⁻¹, with the largest move of an atom taken as 0.1 Å, the first-order changes of length include −0.01 to +0.02 Å for Si–N (1.68 to 1.76 Å long, and changing most at 1.75) and −0.09 to +0.05 Å for Sm–N (2.42 to 2.88 Å long, and changing most at 2.55).", "For the three strongest lines, the sites with at least 15% of the kinetic energy are: Sm1 (35%) and Si1 (19%) in the A1 line at 185 cm⁻¹; Si2 (36%), N2 (26%) and N1 (15%) in the A1 line at 212 cm⁻¹; Sm2 (95%) in the B2 line at 86 cm⁻¹. An element's sites are numbered in the structure's order.", "Polar modes are given at their transverse frequencies, with only the Raman area that is scattered within about 15 cm⁻¹ of those. Their longitudinal and oblique waves scatter at other frequencies, up to 1201 cm⁻¹, and are left out of the lines, the total and the shares."]}, "run_times": {"this_property": ["Our DFT code, r²SCAN DFPT Γ-point phonons, permittivity and Born charges with their ground state (40 atoms, 24 k-points, 96-point k-mesh for the field's response in a reduced basis): 8.6 min on 16 vCPUs (Intel Xeon 6975P-C).", "Our DFT code, r²SCAN DFPT Raman tensors and χ⁽²⁾ with their ground state (40 atoms, 16 k-points, 96-point k-mesh for the field's response in a reduced basis): 30 min on 16 vCPUs (AMD EPYC).", "Together these used 10 vCPU-hours."]}}